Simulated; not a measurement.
{"formula": "MoS2", "space_group": "P6_3/mmc", "property": "point defect", "of": {"defect": "interstitial Au"}, "method": {"name": "r²SCAN+rVV10 supercell at one k-point, searched from several starting structures in PBEsol, corrected for its size, and set against HSE06's band edges, with the energies of the states that are stable or nearly so from a larger supercell of 114 atoms", "program": "VASP 6.6.1, with our DFT code for the band edges and the permittivity, and pydefect 0.10.1 for the correction", "known_error": "Twenty-nine levels of Ti to Cu, nearly all in tetrahedral semiconductors, were 0.2 eV from measured ones on average, but both in gaps of over 3.5 eV were 0.8 too high; formation energies were 0.5 eV off for Schottky and Frenkel pairs, nearly all in halides, and a like calculation of neutral oxygen vacancies was 0.8 eV off; those tests had no larger supercell and no 4d or 5d guest."}, "notes": ["Charges from +3 to −1 were calculated, in a supercell of 54 atoms whose images lie 9.5 Å apart. There, at one mean-value k-point, away from Γ, VASP relaxed 13 defect structures with PBEsol, and then, with r²SCAN+rVV10, the best at each charge that the defect held. A relaxation stops, often at its first step in the second functional, once it is predicted to gain under 4 meV more in the first or 8 meV in the second, and that gain is counted. One that runs out of steps may have up to 50 meV left. The size correction (after Kumagai and Oba) uses a static permittivity of 5.8 to 14.8 by axis.", "Where Au has a partly filled d or f shell, its levels are less sure, since r²SCAN misplaces such a shell.", "Spin–orbit coupling is left out, though it is strong in the 5d shell of Au, so any level or spin that involves that shell is less sure."], "caution": "Some of these results are doubtful; see the notes after them.", "values": {"host_band_gap_eV": 1.47, "stable_charges": [1, -1], "further_charges_may_be_stable": true, "transition_levels": [{"charges": "+1/-1", "above_valence_band_eV": null, "below_conduction_band_eV": null}], "formation_energy_with_fermi_level_at_valence_band_top_eV": {"+1": 1.86, "0": 3.08, "-1": null}, "formation_energy_with_fermi_level_in_mid_gap_eV": 2.6, "growth_for_these_energies": {"favours_the_defect": "most", "chemical_potentials_from_elements_at_0_K_eV": {"Au": 0.0}, "in_equilibrium_with": ["elemental Au"]}}, "structure": {"cell": {"a": 3.173, "c": 12.435}, "sites": [["Mo", "2c", "1/3", "2/3", 0.25], ["S", "4f", "1/3", "2/3", 0.6249]], "relaxed_in": "r²SCAN+rVV10", "starting_structure": "a measured one from the Crystallography Open Database"}, "ground_state": {"method": "r²SCAN+rVV10", "program": "our DFT code", "energy_above_hull_meV_per_atom": 0, "magnetic_order": "none"}, "notes_on_the_results": {"notes": ["Aligned by the mean electrostatic potential, HSE06's valence-band top lies 0.28 eV below r²SCAN+rVV10's, and its conduction-band bottom 0.18 eV above r²SCAN+rVV10's, whose gap is 1.02 eV with the supercell's settings. Unless it is said below, a deep level stays put while those edges move, so its depth changes by that edge's shift.", "With r²SCAN+rVV10, VASP also relaxed the states that are stable or nearly so in a larger supercell, of 114 atoms whose images lie 13.8 Å apart, and corrected them likewise. That changed their energies by +0.13 eV at +1, +0.05 eV at 0 and +0.09 eV at −1. The results include those changes, while the structures, the relaxation that follows a capture and any other state's energy are the first cell's. Counting from the valence-band top, the first cell alone gave (+1/−1) at 1.22 eV. Not all of that is settled. A still larger cell might move the formation energy by up to as much again, either way.", "At a charge of +1, it has 4 S at 2.19 to 2.43 Å. At a charge of −1, it has 6 S at 2.53 Å.", "At a charge of −1 the defect can capture a hole from the valence-band top, which frees 1.19 eV. Its luminescence isn't settled, since its level (0/−1) turns on whether one of its orbitals moves with a band edge, which is in doubt, so these numbers are only for information. The atoms then move, by 0.6 amu^½ Å in mass-weighted distance, and give 0.03 eV to phonons, so the emission peaks at 1.16 eV. They relax too little within the cell for the phonons' energy to be told from noise, but by a classical estimate the band is 0.09 eV wide at half its height at 300 K. As it came, that energy is 35 meV, for a Huang–Rhys factor of 0.8, which is only for information. The two states' parabolas cross 12.3 eV up, which is the classical barrier to capture without light. Any error in HSE06's gap passes into these energies. This capture is at the level (0/−1), 1.19 eV above the valence-band top and 0.29 eV below the conduction-band bottom. That isn't among the levels above, since the state at a charge of 0 misses being stable by 0.01 eV where it comes nearest. In that state, with one unpaired electron and 67% of the atoms' spin on one Au and six Mo, it has 6 S at 2.53 Å.", "These numbers aren't settled, and are only for information. With the Fermi level at the valence-band top, the formation energy came out at 4.26 eV at a charge of −1. Counted from the valence-band top, the runs put the level (+1/−1) at 1.20 eV.", "The energy at a charge of −1 and the levels beside it aren't settled, since they turn on whether one of its orbitals shifts with a band edge from r²SCAN to HSE06. Each charge's spin was chosen at a k-point that splits degenerate levels, and in PBEsol unless another came close there, so a higher one may be the true one. Only its likeliest places were calculated, so a lower one may have been missed. Only the nearest neighbours are listed, so longer bonds may be left out.", "The functionals r²SCAN+rVV10, HSE06 and DD-RSH-CAM agree that this defect can turn positive (a donor level) or negative (an acceptor level), but not on its charges: in r²SCAN+rVV10 and HSE06 it is stable at a charge of +1 and −1; in DD-RSH-CAM at +1, 0 and −1. A level counts here however deep it is, and needn't dope the crystal. Further charges may be stable in r²SCAN+rVV10 and HSE06. No level has a value in two of them. These results aren't independent: each hybrid starts from r²SCAN+rVV10's structures and spins and tries no other charge, and r²SCAN+rVV10 takes HSE06's band edges.", "Across a series of dopants between the atoms in this crystal, r²SCAN+rVV10 and HSE06 mostly agree on the trend of the levels that both give as values. Among 18 dopants, 64 pairs of those levels have the same charges and lie at least 5% of the gap apart in some functional, and both put 55 of these pairs in the same order. That leaves out any level that one of them doesn't settle, on which they may agree less. On whether a dopant can turn positive, negative, both or neither anywhere in the gap, they agree for 22 of the 23 whose stable charges both give. DD-RSH-CAM has too few of those levels to be compared.", "The remaining notes are on the crystal's structure and ground state.", "At its size, the gap in r²SCAN+rVV10 is typically 20 to 40% too narrow, by our tests, and can be under half the real one."]}, "run_times": {"this_property": ["Our DFT code, r²SCAN single point, 2 runs (6 atoms): 4 s (98 k-points) and 9 s (432 k-points) on 4 vCPUs (Intel Xeon).", "Our DFT code, r²SCAN single point with band energies, 4 runs (6 atoms): from 7 s (98 k-points, bands at 8 k-points) to 11 s (98 k-points, bands at 79 k-points) on 4 vCPUs (Intel Xeon), summing to 34 s.", "Our DFT code, HSE06 single point with band energies (6 atoms, 243 k-points, bands at 4 k-points): 47 s on 16 vCPUs (Intel Xeon).", "Our DFT code, r²SCAN DFPT Γ-point phonons, permittivity and Born charges with their ground state (6 atoms, 243 k-points, further k-points of its own for the field's response): 12 s on 16 vCPUs (Intel Xeon).", "pydefect, finite-size charge corrections, 16 runs: 2 to 3 s each on 4 vCPUs (AMD EPYC), summing to 46 s.", "Its runs, timed or not, include those on the perfect crystal, and any on an element, but not those behind its hull of competing phases."]}}